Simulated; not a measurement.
{"formula": "RbSO2F", "space_group": "P2_1/m", "property": "lattice thermal conductivity", "of": {"temperature_K": 300}, "method": {"name": "the phonons' Boltzmann equation with three-phonon, four-phonon and isotope scattering, and wave-like tunnelling between branches, on forces from r²SCAN", "program": "The DFT code, phono3py 4.13 and FourPhonon 1.3, with our own scripts for the force constants", "known_error": "In our tests near 300 K, some in PBEsol, crystals that were too anharmonic for this method or had imaginary modes came out at 0.3 to 4 times the measured value."}, "notes": ["The crystal is taken as perfectly ordered, and any mixing of its elements on one kind of site, as in a solid solution, would usually lower the conductivity, and greatly if their masses differ widely.", "Wavevectors q are in the reciprocal axes of the conventional cell.", "The remaining notes are on the crystal's structure and ground state.", "The gap in r²SCAN is typically 20 to 30% too narrow, by our tests."], "caution": "Some of these results are doubtful; see the notes after them.", "values": {"conductivity_W_per_m_K": null}, "structure": {"cell": {"a": 4.78, "b": 5.918, "c": 7.058, "beta": 106.19}, "sites": [["Rb", "2e", 0.1623, 0.25, 0.2852], ["S", "2e", 0.3966, 0.25, 0.8243], ["O", "4f", 0.3308, 0.0447, 0.7026], ["F", "2e", 0.7831, 0.25, 0.8737]], "relaxed_in": "r²SCAN", "starting_structure": "a calculated one from the Materials Project"}, "ground_state": {"method": "r²SCAN", "program": "dft", "energy_above_hull_meV_per_atom": 53, "magnetic_order": "none"}, "notes_on_the_results": {"notes": ["The conductivity isn't settled, since the calculation gives its phonons a mean width of 44.4% of their frequencies, counting none as over 100%, which is too wide for the method, whose limit is 8%. That width may be the method's error, since the crystal has stiff bonds, with phonons up to 1228 cm⁻¹, and where such bonds swing, as in a molecular ion, this method can overstate four-phonon scattering. Without four-phonon scattering, whose calculated rates are unsure once they are so high, the mean width would be 4.9%. The fitted force constants give no imaginary phonon.", "The solution itself came to 0.72 W/(m K), as a mean over directions. That and the figures below may be far off, and count as no values. In our tests, crystals that were too anharmonic mostly came out at 0.4 to 0.9 times their measured conductivities, but CuI at 4 times. The force constants were fitted to the forces in 142 randomly displaced supercells, with Born charges found by perturbation theory with r²SCAN.", "By direction, the solution came to 0.55 W/(m K) along a, 1.02 along b and 0.55 along c, and its principal values are 0.48, 0.67 and 1.02. The lowest lies 37° from a.", "The heat capacity is 1.71 MJ/(m³ K). In displacements as large as classical thermal motion's, the cubic forces are 18% of the harmonic ones. The strongest bonds set that figure, which says little of a loosely held atom. Over all the modes, most of which carry little heat, the phonons' widths are on average 44.4% of their frequencies, and would be 4.9% without four-phonon scattering. Four-phonon collisions make 51% of the scattering of those that carry the heat.", "Half of the heat is carried by phonons below 33 cm⁻¹, and nine tenths below 502, in a spectrum that reaches 1228 and whose widest gap runs from 598 to 1098. Half is carried by free paths of over 2.7 nm, in modes that hold 1.1% of the heat capacity. Half is carried by phonons that are faster than 2.0 km/s, and half by those that live longer than 1.2 ps. These medians follow whichever modes still carry the heat, so more scattering can raise them. Those figures are of the mean over directions. In the worst one, half of the heat is carried by modes that hold 0.51% of the heat capacity, and the carriers' velocities have a median component that way of 1.4 km/s, and their lifetimes a median of 1.5 ps. In the best, those are 0.68%, 1.4 km/s and 1.0 ps.", "By frequency, in steps of 100 cm⁻¹ from zero, the shares of the heat are 74, 2, 0, 3, 11 and 10%. By branch, counted from the lowest at each wavevector, the first 6 carry 23, 24, 18, 2, 2 and 1%, and the other 24 together 29%.", "These are the 8 modes with the largest shares of the heat on this mesh of 891 wavevectors, each with its number of equivalent wavevectors, its frequency, speed and lifetime, and their joint share: branch 3 at q = (1/11, 0, 0), ×2, 23 cm⁻¹, 3.5 km/s, 8.7 ps, 4.0%; branch 2 at q = (0, 0, 1/9), ×2, 10 cm⁻¹, 1.8 km/s, 26 ps, 2.6%; branch 3 at q = (0, 0, 1/9), ×2, 18 cm⁻¹, 3.3 km/s, 7.2 ps, 2.5%; branch 3 at q = (1/11, 0, −1/9), ×2, 23 cm⁻¹, 3.3 km/s, 5.9 ps, 2.3%; branch 1 at q = (1/11, 0, −1/9), ×2, 12 cm⁻¹, 2.3 km/s, 9.3 ps, 1.8%; branch 1 at q = (1/11, 0, 0), ×2, 12 cm⁻¹, 2.3 km/s, 8.8 ps, 1.8%; branch 3 at q = (0, 1/9, 1/9), ×4, 24 cm⁻¹, 2.9 km/s, 3.2 ps, 1.7%; branch 3 at q = (0, 1/9, 0), ×2, 21 cm⁻¹, 3.2 km/s, 3.9 ps, 1.6%. The modes nearest Γ also stand for the longer waves that the mesh misses, so their shares, and those of the lowest frequencies, depend on the mesh. The four-phonon rates are sampled at random, so the lifetime and share of a mode that is scattered mostly that way can be far off.", "It would be 77% higher without four-phonon scattering, the same with one isotope of each element, and the same by relaxation times, which treat every collision as resisting the flow. Tunnelling between modes gives 66% of it, or 0.48 W/(m K), which is left out of the shares of the heat above. Our own correction for the longest sound waves, which phono3py's mesh samples poorly, gives 4% of the conductivity. In grains of 100 nm, whose walls scatter every phonon, it is 0.70 W/(m K), or 97% as much. That includes 0.48 W/(m K) of tunnelling, which was calculated again with the walls' scattering added to the modes' widths. Of the heat in those grains, tunnelling aside, half is carried below 35 cm⁻¹ and nine tenths below 504, and the lowest three branches carry 63%. With tunnelling, the conductivity within such a grain is 0.52 W/(m K) along a, 1.01 along b and 0.52 along c. Tunnelling isn't calculated again for the mean values without four-phonon scattering and with one isotope of each element, but is held at 0.48 W/(m K).", "By the fitted force constants, the lowest optical mode at Γ is 42 cm⁻¹, moving the atoms mostly along b, with 38% of its kinetic energy on Rb, 27% on S, 18% on O and 17% on F; and the lowest mode of the waves that double the cell, at q = (0, 0, 1/2), is 26 cm⁻¹, moving the atoms mostly along b, with 45% of its kinetic energy on Rb, 23% on S, 18% on O and 15% on F. Under 40 cm⁻¹ the fit can be off by tens of cm⁻¹, and can hide a weak instability. A mode can be low because its atoms are heavy, so these shares needn't show which atom is held most loosely.", "At 300 K its phonons are strongly damped. Heat then also shifts their frequencies, which is left out, and can change the value by a third or more. The widths and the four-phonon share may be too high, and the conductivity too low, since the crystal has stiff bonds, with phonons up to 1228 cm⁻¹, and where such bonds swing, as in a molecular ion, this method can overstate four-phonon scattering.", "A separate calculation of its harmonic spectrum, by frozen waves, found no imaginary mode at its own wavevectors."]}, "run_times": {"this_property": ["Drawing of randomly displaced supercells: 1 s on 4 vCPUs (AMD EPYC).", "r²SCAN single point, 106 runs: from 6 s (30 atoms, 4 k-points) to 24 s (40 atoms, 2×2×2 k-mesh) on 4 vCPUs (AMD EPYC), summing to 27 min.", "r²SCAN single point, 40 runs (50 atoms): from 6 s (6 k-points) to 13 s (2×2×2 k-mesh) on 16 vCPUs (AMD EPYC), summing to 6.5 min.", "r²SCAN DFPT permittivity and Born charges with their ground state (10 atoms, 48 k-points, further k-points of its own for the field's response): 9 s on 16 vCPUs (AMD EPYC).", "phono3py and FourPhonon, phonon Boltzmann transport with three-phonon scattering and randomly sampled four-phonon processes, after a fit of force constants to given forces (10 atoms, 891 three-phonon q-points): 4.3 min on 16 vCPUs (AMD EPYC).", "Together these used 4.7 vCPU-hours."]}}